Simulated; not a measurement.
{"formula": "ZnS", "space_group": "P3m1", "property": "relaxed structure and formation energy", "method": {"name": "r²SCAN", "program": "dft", "known_error": "On compounds other than oxides and halides in our tests, it missed measured formation enthalpies by 0.06 eV per atom and volumes by 1.6% on average. Its competing phases and elements may have used any of our builds. Put on one zero, their energies agreed within 0.13 meV per atom in nine of ten, but about one magnetic run in fifty ended in another state."}, "notes": ["A learned potential took the relaxation's first steps, and DFT finished it. No distortion of lower symmetry was looked for, except any that an order of spins or orbitals brings, so the crystal may be unstable against one.", "The hull is built from a list of measured and predicted phases of these elements, in the same method. Most of those were relaxed by a learned potential and then loosely by DFT, which in a few left the potential's cell as it was.", "A label such as Zn1 counts that element's sites, in the structure's order.", "The formation energy is relative to hcp Zn and orthorhombic S₈.", "The gap in r²SCAN is typically 20 to 30% too narrow, by our tests."], "structure": {"cell": {"a": 3.811, "c": 68.475}, "sites": [["Zn", "1a", 0, 0, 0], ["Zn", "1a", 0, 0, 0.091], ["Zn", "1a", 0, 0, 0.2273], ["Zn", "1a", 0, 0, 0.3183], ["Zn", "1a", 0, 0, 0.4546], ["Zn", "1a", 0, 0, 0.591], ["Zn", "1a", 0, 0, 0.7273], ["Zn", "1a", 0, 0, 0.8637], ["Zn", "1b", "1/3", "2/3", 0.0455], ["Zn", "1b", "1/3", "2/3", 0.1819], ["Zn", "1b", "1/3", "2/3", 0.3637], ["Zn", "1b", "1/3", "2/3", 0.5001], ["Zn", "1b", "1/3", "2/3", 0.6364], ["Zn", "1b", "1/3", "2/3", 0.7728], ["Zn", "1b", "1/3", "2/3", 0.9091], ["Zn", "1c", "2/3", "1/3", 0.1364], ["Zn", "1c", "2/3", "1/3", 0.2728], ["Zn", "1c", "2/3", "1/3", 0.4092], ["Zn", "1c", "2/3", "1/3", 0.5455], ["Zn", "1c", "2/3", "1/3", 0.6819], ["Zn", "1c", "2/3", "1/3", 0.8182], ["Zn", "1c", "2/3", "1/3", 0.9546], ["S", "1a", 0, 0, 0.0341], ["S", "1a", 0, 0, 0.1251], ["S", "1a", 0, 0, 0.2614], ["S", "1a", 0, 0, 0.3524], ["S", "1a", 0, 0, 0.4887], ["S", "1a", 0, 0, 0.6251], ["S", "1a", 0, 0, 0.7614], ["S", "1a", 0, 0, 0.8978], ["S", "1b", "1/3", "2/3", 0.0796], ["S", "1b", "1/3", "2/3", 0.2159], ["S", "1b", "1/3", "2/3", 0.3978], ["S", "1b", "1/3", "2/3", 0.5342], ["S", "1b", "1/3", "2/3", 0.6705], ["S", "1b", "1/3", "2/3", 0.8069], ["S", "1b", "1/3", "2/3", 0.9432], ["S", "1c", "2/3", "1/3", 0.1705], ["S", "1c", "2/3", "1/3", 0.3069], ["S", "1c", "2/3", "1/3", 0.4433], ["S", "1c", "2/3", "1/3", 0.5796], ["S", "1c", "2/3", "1/3", 0.716], ["S", "1c", "2/3", "1/3", 0.8523], ["S", "1c", "2/3", "1/3", 0.9886]], "relaxed_in": "r²SCAN", "before_relaxation": {"source": "a calculated one from the Materials Project", "space_group": "P3m1", "cell": {"a": 3.809, "c": 68.452}, "sites": [["Zn", "1a", 0, 0, 0], ["Zn", "1a", 0, 0, 0.0909], ["Zn", "1a", 0, 0, 0.2272], ["Zn", "1a", 0, 0, 0.3182], ["Zn", "1a", 0, 0, 0.4545], ["Zn", "1a", 0, 0, 0.5909], ["Zn", "1a", 0, 0, 0.7272], ["Zn", "1a", 0, 0, 0.8636], ["Zn", "1b", "1/3", "2/3", 0.0454], ["Zn", "1b", "1/3", "2/3", 0.1818], ["Zn", "1b", "1/3", "2/3", 0.3636], ["Zn", "1b", "1/3", "2/3", 0.5], ["Zn", "1b", "1/3", "2/3", 0.6363], ["Zn", "1b", "1/3", "2/3", 0.7727], ["Zn", "1b", "1/3", "2/3", 0.9091], ["Zn", "1c", "2/3", "1/3", 0.1363], ["Zn", "1c", "2/3", "1/3", 0.2727], ["Zn", "1c", "2/3", "1/3", 0.4091], ["Zn", "1c", "2/3", "1/3", 0.5454], ["Zn", "1c", "2/3", "1/3", 0.6818], ["Zn", "1c", "2/3", "1/3", 0.8182], ["Zn", "1c", "2/3", "1/3", 0.9545], ["S", "1a", 0, 0, 0.0341], ["S", "1a", 0, 0, 0.125], ["S", "1a", 0, 0, 0.2613], ["S", "1a", 0, 0, 0.3523], ["S", "1a", 0, 0, 0.4886], ["S", "1a", 0, 0, 0.625], ["S", "1a", 0, 0, 0.7613], ["S", "1a", 0, 0, 0.8977], ["S", "1b", "1/3", "2/3", 0.0796], ["S", "1b", "1/3", "2/3", 0.2159], ["S", "1b", "1/3", "2/3", 0.3977], ["S", "1b", "1/3", "2/3", 0.5341], ["S", "1b", "1/3", "2/3", 0.6704], ["S", "1b", "1/3", "2/3", 0.8068], ["S", "1b", "1/3", "2/3", 0.9432], ["S", "1c", "2/3", "1/3", 0.1704], ["S", "1c", "2/3", "1/3", 0.3068], ["S", "1c", "2/3", "1/3", 0.4432], ["S", "1c", "2/3", "1/3", 0.5795], ["S", "1c", "2/3", "1/3", 0.7159], ["S", "1c", "2/3", "1/3", 0.8523], ["S", "1c", "2/3", "1/3", 0.9886]]}}, "values": {"formation_energy_eV_per_atom": -0.982, "energy_above_hull_meV_per_atom": 0, "cohesive_energy_eV_per_atom": 3.19, "band_gap_eV": 2.71, "gap_is_direct": true, "least_direct_gap_eV": 2.71, "density_g_per_cm3": 4.13, "volume_Å3_per_atom": 19.57, "magnetic_order": "none", "dimensions_of_bonding": 3, "is_polar": true, "nearest_neighbours_Å": {"Zn–S": 2.33}, "neighbours": {"Zn1, Zn2, Zn3, Zn4, Zn5, Zn6, Zn7, Zn8, Zn9, Zn10, Zn11, Zn12, Zn13, Zn14, Zn15, Zn16, Zn17, Zn18, Zn19, Zn20, Zn21 and Zn22": "4 S at 2.33 to 2.34 Å [ZnS₄ tetrahedron]", "S1, S2, S3, S4, S5, S6, S7, S8, S9, S10, S11, S12, S13, S14, S15, S16, S17, S18, S19, S20, S21 and S22": "4 Zn at 2.33 to 2.34 Å"}, "shortest_distances_of_other_pairs_Å": {"Zn–Zn": 3.81}, "lowest_mixture_of_other_formulas": [{"formula": "ZnS2", "space_group": "Pa-3", "share_of_atoms": 0.75, "formation_energy_eV_per_atom": -0.51, "structure_is_from": "the Materials Project"}, {"formula": "Zn", "share_of_atoms": 0.25}], "energy_above_that_mixture_meV_per_atom": -599}, "measured": ["Measured on ZnS (β, F-43m): band gap 3.66 eV.", "Measured on ZnS (F-43m): band gap 3.7 eV (295 K, optical transmission).", "Measured on ZnS (β (cubic)): band gap 3.6 eV (direct).", "Measured on ZnS (cubic, F-43m): band gap 3.67 eV (298 K).", "Measured on ZnS (zincblende, F-43m): band gap 3.7 eV (300 K).", "Measured on ZnS (sphalerite, F-43m): band gap 3.6 eV (at Γ).", "Measured on ZnS (phase not stated): cohesive energy 147 kcal/mol, or 3.19 eV per atom (four-coordinate structure).", "Measured on ZnS (phase not stated): cohesive energy 3.16 eV per atom.", "Measured on ZnS (sphalerite, F-43m): cohesive energy 3.17 eV per atom.", "Measured on ZnS (phase not stated): density 4100 kg/m³ (Ag-activated scintillator).", "Measured on ZnS (phase not stated): density 4.08 g/cm³ (CVD material).", "Measured on ZnS (phase not stated): density 4.079 g/cm³ (300 K).", "Measured on ZnS (zincblende, F-43m): formation enthalpy -206 kJ/mol, or -1.068 eV/atom (298.15 K).", "Measured on ZnS (F-43m): formation enthalpy -205.98 kJ/mol (298 K, more stable of two crystalline forms).", "Measured on ZnS (phase not stated): formation enthalpy -205.98 kJ/mol, or -1.0674 eV/atom (298.15 K).", "Measured on ZnS (10-layer polytype, P63mc): volume 19.76 Å³/atom (diffraction).", "Measured on ZnS (P63mc): volume 19.81 Å³/atom (diffraction).", "Measured on ZnS (16-layer polytype, P63mc): volume 19.78 Å³/atom (diffraction)."], "notes_on_the_results": {"notes": ["Through its 4 S, each Zn shares corners with 12 Zn (Zn–S–Zn 109 to 110°).", "Another structure of this formula, a measured one (COD 9000107) in space group F-43m, is level with the crystal, and has nearly the same volume.", "No moments survive from a start with parallel spins.", "The band gap is direct, at Γ."]}, "run_times": {"relaxation_and_ground_state": ["The learned potential PET-MAD, first guess at the structure, which DFT may not use (44 atoms): 19 s on 4 vCPUs (AMD EPYC).", "r²SCAN single point, 2 runs (44 atoms): 24 s (100 k-points) and 26 s (36 k-points, spin-polarised) on 16 vCPUs.", "r²SCAN relaxation (44 atoms, 36 k-points, 3 steps): 15 s on 16 vCPUs (Intel Xeon).", "r²SCAN single point with band energies, 2 runs (44 atoms, 36 k-points): 12 s (bands at 8 k-points) and 44 s (bands at 28 k-points) on 16 vCPUs.", "Together these used 34 vCPU-minutes."]}}